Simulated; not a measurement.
{"material": "GaN/Al₀.₆₈₇₅Ga₀.₃₁₂₅N on GaN(0001)", "family": "junctions of wurtzite nitrides and oxides", "design": {"substrate": "GaN", "face": "0001", "first": "GaN", "second": "Al0.6875Ga0.3125N"}, "junction": "GaN/Al₀.₆₈₇₅Ga₀.₃₁₂₅N on GaN(0001)", "substrate": "GaN", "face": "0001", "method": "VASP. Each layer is strained to the substrate's lattice and relaxed in r²SCAN+rVV10. Its band edges are HSE06's, plus the shift that spin–orbit coupling gives the valence edge in r²SCAN. A superlattice of the two, relaxed in r²SCAN, lines them up. An alloy's conduction edge is the centre of its lowest unfolded valley.", "check_against_measurements": {"summary": "Against ten measured wurtzite junctions, all with GaN or ZnO as one side, changes in the barrier for holes were worse than predicting none. That comes from ScAlN on GaN, which missed a second-hand value (Jin et al., 2020, as quoted by Lonergan et al., 2026) by 0.79 eV. Our DFT code gives the same barrier within 0.01, and the cause is unchecked. Scandium was left out of these rules after that was seen. The other nine missed by 0.07 on average, where their measured barriers average only 0.11 and none is over 0.25, so they miss the bar too. Of four barriers for electrons, two came out at about half the measured value, and one at over twice it. Larger barriers are unchecked, and the gaps weren't scored.", "properties": {"barrier for electrons": {"bar": "missed, with only four measured junctions against the six needed, which were 0.18 eV off on barriers that average 0.33", "least_change_taken_as_resolved": "0.35 eV"}, "barrier for holes": {"bar": "missed, with an error in a change of 0.25 eV, or 0.09 without one junction with scandium, where predicting no change has 0.17 and the bar is half of that", "least_change_taken_as_resolved": "0.35 eV"}}, "failed": {"barrier for holes, counting one junction with scandium, which was then left out of the family": "an error in a change of 0.25 eV, against a bar of 0.09 and 0.17 for predicting no change"}}, "limits": "The atoms are at rest and the interfaces abrupt. Each layer is taken as coherent and uniform, whether or not it could be grown so. This method's gaps are mostly too small, by up to about 0.3 eV in cubic III–V compounds, 0.5 in cubic II–VI ones and 0.9 in ZnO, so it can close a narrow gap that is really open. On this polar face the layers' polarisation gives them fields. The barriers are the steps at the interfaces, without those. An alloy's small cell can split its top valence bands without any strain, which lifts its valence edge. The small cell also mixes the valleys, so the conduction edge can lie 0.3 eV above the cell's lowest level, and is then uncertain by about 0.1. The line-up is the mean over two cuts of the alloy's cell, of which the first is shown.", "definition": "A barrier is the step in energy that a carrier meets in passing from the first layer into the second, as the mean of the superlattice's two interfaces. For electrons it is the second layer's conduction edge less the first's, and for holes the first layer's valence edge less the second's.", "barriers_eV": {"HSE06": {"electrons": 0.812, "holes": 0.411}, "HSE06 with spin–orbit coupling": {"electrons": 0.812, "holes": 0.412}}, "alignment_as_calculated": "of type I, with both carriers in the first layer", "fields_along_0001_in_the_superlattices_layers_MV_per_cm": [-3.5, 3.4], "first_layer": {"material": "GaN", "cell": "four atoms", "unstrained_a_by_Vegards_law_A": 3.182, "mean_strain_in_plane_percent": 0.0, "strain_along_growth_axis_percent": -0.0, "mean_tensile_stress_in_plane_GPa": 0.0, "mean_bond_lengths_A": {"Ga–N": 1.947}, "band_gap_eV": {"HSE06": 3.224, "HSE06 with spin–orbit coupling": 3.223}, "HSE06_valleys_above_conduction_edge_eV": {"Γ": [-0.0], "U": [2.18, 2.18, 2.18], "K": [3.11], "M": [3.15, 3.15, 3.15]}, "r2SCAN_splitting_of_top_two_valence_bands_eV": 0.004, "structure_before_relaxing": {"cell_A": [[3.182, 0.0, 0.0], [-1.591, 2.756, 0.0], [0.0, 0.0, 5.181]], "symbols": ["Ga", "N", "Ga", "N"], "positions_A": [[0.0, 1.837, 1.295], [0.0, 1.837, 3.238], [1.591, 0.919, 3.886], [1.591, 0.919, 0.648]]}, "structure_after_relaxing": {"cell_A": [[3.182, 0.0, 0.0], [-1.591, 2.756, 0.0], [0.0, 0.0, 5.181]], "symbols": ["Ga", "N", "Ga", "N"], "positions_A": [[0.0, 1.837, 1.291], [0.0, 1.837, 3.243], [1.591, 0.919, 3.881], [1.591, 0.919, 0.652]]}}, "second_layer": {"material": "Al0.6875Ga0.3125N", "cell": "one special quasirandom structure of 32 atoms", "unstrained_a_by_Vegards_law_A": 3.127, "mean_strain_in_plane_percent": 1.76, "strain_along_growth_axis_percent": -0.78, "mean_tensile_stress_in_plane_GPa": 8.1, "mean_bond_lengths_A": {"Al–N": 1.91, "Ga–N": 1.959}, "band_gap_eV": {"HSE06": 4.448, "HSE06 with spin–orbit coupling": 4.447}, "HSE06_valleys_above_conduction_edge_eV": {"Γ": [0.0], "U": [1.41, 1.42, 1.42], "K": [1.91], "M": [2.0, 2.0, 2.01]}, "r2SCAN_splitting_of_top_two_valence_bands_by_strain_and_the_cells_low_symmetry_eV": 0.173, "structure_before_relaxing": {"cell_A": [[6.364, 0.0, 0.0], [-3.182, 5.511, 0.0], [0.0, 0.0, 9.967]], "symbols": ["Al", "N", "Al", "N", "Al", "N", "Ga", "N", "Al", "N", "Al", "N", "Al", "N", "Ga", "N", "Al", "N", "Ga", "N", "Al", "N", "Ga", "N", "Ga", "N", "Al", "N", "Al", "N", "Al", "N"], "positions_A": [[0.0, 1.837, 1.246], [0.0, 1.837, 3.115], [1.591, 0.919, 3.738], [1.591, 0.919, 0.623], [0.0, 1.837, 6.229], [0.0, 1.837, 8.098], [1.591, 0.919, 8.721], [1.591, 0.919, 5.607], [-1.591, 4.593, 1.246], [-1.591, 4.593, 3.115], [0.0, 3.674, 3.738], [0.0, 3.674, 0.623], [-1.591, 4.593, 6.229], [-1.591, 4.593, 8.098], [0.0, 3.674, 8.721], [0.0, 3.674, 5.607], [3.182, 1.837, 1.246], [3.182, 1.837, 3.115], [4.773, 0.919, 3.738], [4.773, 0.919, 0.623], [3.182, 1.837, 6.229], [3.182, 1.837, 8.098], [4.773, 0.919, 8.721], [4.773, 0.919, 5.607], [1.591, 4.593, 1.246], [1.591, 4.593, 3.115], [3.182, 3.674, 3.738], [3.182, 3.674, 0.623], [1.591, 4.593, 6.229], [1.591, 4.593, 8.098], [3.182, 3.674, 8.721], [3.182, 3.674, 5.607]]}, "structure_after_relaxing": {"cell_A": [[6.364, 0.0, 0.0], [-3.182, 5.511, 0.0], [0.0, 0.0, 9.993]], "symbols": ["Al", "N", "Al", "N", "Al", "N", "Ga", "N", "Al", "N", "Al", "N", "Al", "N", "Ga", "N", "Al", "N", "Ga", "N", "Al", "N", "Ga", "N", "Ga", "N", "Al", "N", "Al", "N", "Al", "N"], "positions_A": [[0.004, 1.838, 1.248], [0.035, 1.859, 3.147], [1.593, 0.918, 3.724], [1.591, 0.915, 0.702], [0.007, 1.839, 6.196], [0.006, 1.837, 8.085], [1.591, 0.915, 8.723], [1.594, 0.917, 5.628], [-1.595, 4.59, 1.248], [-1.594, 4.591, 3.158], [-0.006, 3.674, 3.734], [-0.038, 3.655, 0.682], [-1.594, 4.593, 6.197], [-1.627, 4.575, 8.096], [-0.005, 3.675, 8.713], [-0.002, 3.676, 5.637], [3.179, 1.844, 1.236], [3.146, 1.863, 3.136], [4.77, 0.925, 3.737], [4.774, 0.959, 0.686], [3.175, 1.842, 6.21], [3.176, 1.878, 8.107], [4.773, 0.921, 8.711], [4.77, 0.919, 5.693], [1.598, 4.586, 1.238], [1.593, 4.552, 3.193], [3.187, 3.672, 3.738], [3.223, 3.655, 0.626], [1.593, 4.585, 6.208], [1.626, 4.57, 8.112], [3.186, 3.674, 8.714], [3.184, 3.672, 5.634]]}}, "superlattice_before_relaxing": {"cell_A": [[6.364, 0.0, 0.0], [-3.182, 5.511, 0.0], [0.0, 0.0, 30.532]], "symbols": ["Ga", "N", "Ga", "N", "Ga", "N", "Ga", "N", "Ga", "N", "Ga", "N", "Ga", "N", "Ga", "N", "Ga", "N", "Ga", "N", "Ga", "N", "Ga", "N", "Ga", "N", "Ga", "N", "Ga", "N", "Ga", "N", "Ga", "N", "Ga", "N", "Ga", "N", "Ga", "N", "Ga", "N", "Ga", "N", "Ga", "N", "Ga", "N", "Al", "N", "Al", "N", "Al", "N", "Ga", "N", "Al", "N", "Al", "N", "Al", "N", "Ga", "N", "Al", "N", "Ga", "N", "Al", "N", "Ga", "N", "Ga", "N", "Al", "N", "Al", "N", "Al", "N", "Al", "N", "Al", "N", "Al", "N", "Al", "N", "Al", "N", "Ga", "N", "Ga", "N", "Al", "N"], "positions_A": [[0.0, 1.837, 1.291], [-0.0, 1.837, 3.243], [1.591, 0.919, 3.881], [1.591, 0.919, 0.652], [0.0, 1.837, 6.471], [-0.0, 1.837, 8.423], [1.591, 0.919, 9.062], [1.591, 0.919, 5.833], [0.0, 1.837, 11.652], [-0.0, 1.837, 13.604], [1.591, 0.919, 14.243], [1.591, 0.919, 11.014], [-1.591, 4.593, 1.291], [-1.591, 4.593, 3.243], [-0.0, 3.674, 3.881], [0.0, 3.674, 0.652], [-1.591, 4.593, 6.471], [-1.591, 4.593, 8.423], [-0.0, 3.674, 9.062], [0.0, 3.674, 5.833], [-1.591, 4.593, 11.652], [-1.591, 4.593, 13.604], [-0.0, 3.674, 14.243], [0.0, 3.674, 11.014], [3.182, 1.837, 1.291], [3.182, 1.837, 3.243], [4.773, 0.919, 3.881], [4.773, 0.919, 0.652], [3.182, 1.837, 6.471], [3.182, 1.837, 8.423], [4.773, 0.919, 9.062], [4.773, 0.919, 5.833], [3.182, 1.837, 11.652], [3.182, 1.837, 13.604], [4.773, 0.919, 14.243], [4.773, 0.919, 11.014], [1.591, 4.593, 1.291], [1.591, 4.593, 3.243], [3.182, 3.674, 3.881], [3.182, 3.674, 0.652], [1.591, 4.593, 6.471], [1.591, 4.593, 8.423], [3.182, 3.674, 9.062], [3.182, 3.674, 5.833], [1.591, 4.593, 11.652], [1.591, 4.593, 13.604], [3.182, 3.674, 14.243], [3.182, 3.674, 11.014], [0.004, 1.838, 16.791], [0.035, 1.859, 18.689], [1.593, 0.918, 19.266], [1.591, 0.915, 16.245], [0.007, 1.839, 21.739], [0.006, 1.837, 23.627], [1.591, 0.915, 24.266], [1.594, 0.917, 21.171], [-1.595, 4.59, 16.79], [-1.594, 4.591, 18.701], [-0.006, 3.674, 19.277], [-0.038, 3.655, 16.224], [-1.594, 4.593, 21.739], [-1.627, 4.575, 23.639], [-0.005, 3.675, 24.256], [-0.002, 3.676, 21.179], [3.179, 1.844, 16.779], [3.146, 1.863, 18.679], [4.77, 0.925, 19.279], [4.774, 0.959, 16.229], [3.175, 1.842, 21.753], [3.176, 1.878, 23.65], [4.773, 0.921, 24.253], [4.77, 0.919, 21.236], [1.598, 4.586, 16.781], [1.593, 4.552, 18.736], [3.187, 3.672, 19.281], [3.223, 3.655, 16.169], [1.593, 4.585, 21.75], [1.626, 4.57, 23.654], [3.186, 3.674, 24.256], [3.184, 3.672, 21.177], [0.004, 1.838, 26.784], [0.035, 1.859, 28.682], [1.593, 0.918, 29.259], [1.591, 0.915, 26.238], [-1.595, 4.59, 26.783], [-1.594, 4.591, 28.694], [-0.006, 3.674, 29.27], [-0.038, 3.655, 26.217], [3.179, 1.844, 26.772], [3.146, 1.863, 28.672], [4.77, 0.925, 29.272], [4.774, 0.959, 26.222], [1.598, 4.586, 26.774], [1.593, 4.552, 28.729], [3.187, 3.672, 29.274], [3.223, 3.655, 26.162]]}, "superlattice_after_relaxing": {"cell_A": [[6.364, 0.0, 0.0], [-3.182, 5.511, 0.0], [0.0, 0.0, 30.532]], "symbols": ["Ga", "N", "Ga", "N", "Ga", "N", "Ga", "N", "Ga", "N", "Ga", "N", "Ga", "N", "Ga", "N", "Ga", "N", "Ga", "N", "Ga", "N", "Ga", "N", "Ga", "N", "Ga", "N", "Ga", "N", "Ga", "N", "Ga", "N", "Ga", "N", "Ga", "N", "Ga", "N", "Ga", "N", "Ga", "N", "Ga", "N", "Ga", "N", "Al", "N", "Al", "N", "Al", "N", "Ga", "N", "Al", "N", "Al", "N", "Al", "N", "Ga", "N", "Al", "N", "Ga", "N", "Al", "N", "Ga", "N", "Ga", "N", "Al", "N", "Al", "N", "Al", "N", "Al", "N", "Al", "N", "Al", "N", "Al", "N", "Al", "N", "Ga", "N", "Ga", "N", "Al", "N"], "positions_A": [[0.009, 1.84, 1.288], [0.004, 1.839, 3.247], [1.591, 0.918, 3.88], [1.592, 0.918, 0.626], [-0.001, 1.838, 6.468], [-0.0, 1.838, 8.429], [1.591, 0.92, 9.059], [1.591, 0.918, 5.84], [0.001, 1.837, 11.653], [0.001, 1.836, 13.613], [1.59, 0.917, 14.252], [1.591, 0.92, 11.019], [-1.59, 4.594, 1.279], [-1.59, 4.594, 3.241], [0.0, 3.675, 3.877], [-0.003, 3.673, 0.633], [-1.591, 4.593, 6.47], [-1.591, 4.593, 8.431], [0.001, 3.675, 9.061], [-0.0, 3.675, 5.837], [-1.591, 4.595, 11.65], [-1.591, 4.596, 13.608], [-0.005, 3.673, 14.244], [0.001, 3.675, 11.023], [3.175, 1.84, 1.291], [3.179, 1.839, 3.249], [4.774, 0.918, 3.87], [4.773, 0.921, 0.692], [3.183, 1.838, 6.467], [3.183, 1.838, 8.429], [4.773, 0.919, 9.062], [4.774, 0.919, 5.833], [3.181, 1.837, 11.653], [3.18, 1.836, 13.613], [4.773, 0.922, 14.249], [4.773, 0.918, 11.023], [1.591, 4.585, 1.284], [1.592, 4.59, 3.244], [3.183, 3.676, 3.877], [3.186, 3.672, 0.636], [1.591, 4.594, 6.467], [1.591, 4.594, 8.429], [3.182, 3.675, 9.061], [3.183, 3.676, 5.837], [1.591, 4.593, 11.658], [1.59, 4.594, 13.622], [3.186, 3.673, 14.245], [3.181, 3.675, 11.023], [0.003, 1.838, 16.784], [0.035, 1.859, 18.678], [1.592, 0.918, 19.267], [1.59, 0.916, 16.224], [0.007, 1.839, 21.745], [0.006, 1.836, 23.625], [1.592, 0.914, 24.27], [1.593, 0.917, 21.164], [-1.591, 4.594, 16.791], [-1.591, 4.592, 18.693], [-0.007, 3.673, 19.28], [-0.039, 3.654, 16.204], [-1.594, 4.592, 21.741], [-1.627, 4.575, 23.633], [-0.005, 3.674, 24.261], [-0.003, 3.674, 21.174], [3.177, 1.838, 16.782], [3.145, 1.858, 18.673], [4.771, 0.925, 19.284], [4.773, 0.96, 16.213], [3.174, 1.842, 21.754], [3.176, 1.877, 23.644], [4.772, 0.921, 24.259], [4.77, 0.919, 21.232], [1.59, 4.589, 16.784], [1.59, 4.552, 18.731], [3.187, 3.671, 19.276], [3.22, 3.654, 16.204], [1.593, 4.584, 21.752], [1.626, 4.569, 23.649], [3.186, 3.673, 24.257], [3.184, 3.672, 21.167], [0.004, 1.837, 26.787], [0.036, 1.858, 28.677], [1.592, 0.918, 29.26], [1.592, 0.915, 26.234], [-1.596, 4.59, 26.786], [-1.594, 4.591, 28.689], [-0.006, 3.672, 29.271], [-0.037, 3.654, 26.214], [3.18, 1.844, 26.777], [3.146, 1.862, 28.67], [4.772, 0.925, 29.278], [4.774, 0.959, 26.219], [1.598, 4.586, 26.78], [1.594, 4.551, 28.728], [3.189, 3.671, 29.277], [3.222, 3.654, 26.157]]}, "run_times": ["r²SCAN+rVV10 relaxation of a strained layer in VASP, 2 runs (4 to 32 atoms): 84 to 817 s each on 16 vCPUs (AMD EPYC, Intel Xeon).", "r²SCAN and HSE06 levels of a strained layer in VASP, 2 runs (4 to 32 atoms): 319 to 1,006 s each on 16 vCPUs (AMD EPYC, Intel Xeon).", "r²SCAN levels of a strained layer, without and with spin–orbit coupling, in VASP, 2 runs (4 to 32 atoms): 88 to 559 s each on 16 vCPUs (AMD EPYC, Intel Xeon).", "r²SCAN relaxation of the superlattice in VASP, 2 runs (96 atoms): 787 to 790 s each on 60 vCPUs (Intel Xeon)."]}